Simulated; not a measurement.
{"formula": "Ag2V4O11", "space_group": "C2/m", "property": "electronic permittivity and Born charges", "method": {"name": "HSE06 perturbation theory, with the ions held, on the structure from r²SCAN", "program": "dft", "known_error": "In our tests of HSE06 on 19 crystals without moments, the electronic permittivity was typically 2% from the measured one, and at worst 35% too low."}, "notes": ["The indices and the reflectance, at normal incidence, hold well below the gap and above the vibrations, and the polarisability is by Clausius and Mossotti's relation. A single permittivity is a mean over directions, and the single index and the reflectance follow from the mean electronic permittivity. The principal indices are listed lowest first, and the birefringence is their spread.", "Tensors have x along a and y in the plane of a and b, and a Born tensor is that of the atom at its site's listed position, with a row for each direction of the field. An element's sites are numbered in the structure's order.", "The structure's stability wasn't tested in HSE06.", "The remaining notes are on the crystal's structure and ground state.", "r²SCAN puts Cu's and Ag's filled d levels too high, so such a compound's gap is typically 0.8 to 1.5 eV too narrow, and can close."], "caution": "Some of these results are doubtful; see the notes after them.", "structure": {"cell": {"a": 15.271, "b": 3.542, "c": 9.449, "beta": 127.24}, "sites": [["Ag", "4i", 0.1172, 0, 0.7261], ["V", "4i", 0.1461, 0, 0.15], ["V", "4i", 0.3663, 0, 0.5776], ["O", "2a", 0, 0, 0], ["O", "4i", 0.1652, 0, 0.4092], ["O", "4i", 0.1782, 0, 0.0172], ["O", "4i", 0.3187, 0, 0.3584], ["O", "4i", 0.3465, 0, 0.7819], ["O", "4i", 0.5005, 0, 0.3119]], "relaxed_in": "r²SCAN", "starting_structure": "a measured one from the Crystallography Open Database"}, "values": {"electronic_permittivity": 5.43, "refractive_index": 2.33, "principal_refractive_indices": [2.257, 2.307, 2.423], "birefringence": 0.166, "reflectance_below_the_gap": 0.16, "electronic_polarisability_Å3_per_formula_unit": 29.0, "electronic_permittivity_tensor": [[5.18, 0, 0.11], [0, 5.87, 0], [0.11, 0, 5.24]], "born_charges_e": [{"site": "Ag", "mean": 1.33, "tensor": [[1.61, 0, -0.18], [0, 1.33, 0], [0.03, 0, 1.05]]}, {"site": "V1", "mean": 6.25, "tensor": [[5.8, 0, 1.18], [0, 7.18, 0], [1.89, 0, 5.76]]}, {"site": "V2", "mean": 5.0, "tensor": [[3.38, 0, 0.42], [0, 6.63, 0], [-0.58, 0, 5.0]]}, {"site": "O1", "mean": -2.97, "tensor": [[-4.21, 0, -3.07], [0, -1.29, 0], [-3.56, 0, -3.4]]}, {"site": "O2", "mean": -2.93, "tensor": [[-1.66, 0, 0.12], [0, -5.63, 0], [0.41, 0, -1.5]]}, {"site": "O3", "mean": -1.53, "tensor": [[-2.3, 0, 0.99], [0, -0.61, 0], [0.75, 0, -1.68]]}, {"site": "O4", "mean": -2.22, "tensor": [[-1.51, 0, -0.36], [0, -1.44, 0], [-0.12, 0, -3.7]]}, {"site": "O5", "mean": -3.01, "tensor": [[-1.16, 0, 0.12], [0, -5.85, 0], [0.39, 0, -2.0]]}, {"site": "O6", "mean": -1.41, "tensor": [[-2.04, 0, -0.75], [0, -0.97, 0], [-1.0, 0, -1.24]]}]}, "ground_state": {"method": "r²SCAN", "program": "dft", "energy_above_hull_meV_per_atom": 4, "magnetic_order": "none"}, "notes_on_the_results": {"notes": ["Where the gap without exact exchange is narrow or closed, as it is here, HSE06's electronic permittivity can be far off."]}, "run_times": {"this_property": ["HSE06 single point (17 atoms, 40 k-points): 21 s on 16 vCPUs (AMD EPYC).", "HSE06 DFPT permittivity and Born charges with their ground state (17 atoms, 40 k-points): 2.5 h on 16 vCPUs (AMD EPYC).", "Together these used 40 vCPU-hours."]}}